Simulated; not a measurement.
{"formula": "Sr2ZnNbO6", "space_group": "C2/m", "property": "magnetic moments under pressure", "method": {"name": "r²SCAN, from cells of slightly less and more volume with the shape and atoms relaxed, at 0 K", "program": "dft", "known_error": "In our tests of r²SCAN on three strongly magnetic metals, the net moment's fall with pressure was within 12% of the measured one in two of them, but three times too small in YFe₂, and in 29 crystals whose d ln m/d ln V was 1 or more, another meta-GGA found no magnetic order in half, and typically differed by a factor of two in the rest."}, "notes": ["The remaining notes are on the crystal's structure and ground state.", "Without a U, r²SCAN can turn an insulating oxide or halide with moments into a metal.", "r²SCAN can give a metal moments that are too large, or that the real one lacks, and can choose the wrong order."], "caution": "Some of these results are doubtful; see the notes after them.", "structure": {"cell": {"a": 9.73, "b": 5.605, "c": 5.65, "beta": 125.48}, "sites": [["Sr", "4i", 0.2507, 0, 0.7532], ["Zn", "2a", 0, 0, 0], ["Nb", "2d", 0, 0.5, 0.5], ["O", "4i", 0.2536, 0, 0.3037], ["O", "8j", 0.0261, 0.2529, 0.7721]], "relaxed_in": "r²SCAN", "starting_structure": "a calculated one from the Open Quantum Materials Database"}, "values": {"log_moment_slope_with_log_volume": 0.37, "hydrostatic_bulk_modulus_GPa": 140}, "ground_state": {"method": "r²SCAN", "program": "dft", "energy_above_hull_meV_per_atom": 69, "magnetic_order": "ferromagnetic", "kind_of_order_is_decided_in_this_method": false}, "notes_on_the_results": {"notes": ["With 2% less and more volume (steps of 0.02 in ln V), and the shape and atoms relaxed, in the same magnetic order, the pressure changes by +2.96 and −2.62 GPa, which is a bulk modulus of 140 GPa. Each 1% of volume changes a by 0.35%, b by 0.32% and c by 0.28%, and the angles too.", "The integral of the spin density's size, which is 0.12 μB per atom, changes by −0.67% when squeezed and by +0.79% when stretched, so d ln m/d ln V is 0.37. The net moment doesn't change.", "Its elastic constants didn't settle whether the structure is mechanically stable, and these results are for it with its symmetry kept."]}, "run_times": {"this_property": ["r²SCAN relaxation in a fixed cell, 7 runs (10 atoms, 700 k-points, spin-polarised): from 23 s (2 steps) to 44 s (4 steps) on 16 vCPUs (AMD EPYC), summing to 4.0 min."]}}